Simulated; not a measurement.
{"formula": "Li2ZnSnSe4", "space_group": "Pc", "property": "point defect", "of": {"defect": "Li on Zn's site"}, "method": {"name": "r²SCAN supercell at one k-point, searched from several starting structures in PBEsol, corrected for its size, and set against HSE06's band edges", "program": "VASP 6.6.1, with our DFT code for the band edges and the permittivity, and pydefect 0.10.1 for the correction", "known_error": "This sort of defect wasn't checked systematically, but donors' levels deeper than 0.1 eV were 0.4 eV from measured ones on average, and anion vacancies' 0.6 eV, and localised holes were up to 0.8 eV too deep; formation energies were 0.5 eV off for Schottky and Frenkel pairs, nearly all in halides, and a like calculation of neutral oxygen vacancies was 0.8 eV off."}, "notes": ["Charges from +1 to −1 were calculated, in a supercell of 48 atoms whose images lie 9.8 Å apart. There, at one mean-value k-point, away from Γ, VASP relaxed ten defect structures with PBEsol, and then, with r²SCAN, the best at each charge that the defect held. A relaxation stops, often at its first step in the second functional, once it is predicted to gain under 4 meV more in the first or 8 meV in the second, and that gain is counted. One that runs out of steps may have up to 50 meV left. The size correction (after Kumagai and Oba) uses a static permittivity of 7.5 to 8.3 by axis.", "The remaining notes are on the crystal's structure and ground state.", "The gap in r²SCAN is typically 20 to 30% too narrow, by our tests."], "caution": "Some of these results are doubtful; see the notes after them.", "structure": {"cell": {"a": 6.732, "b": 7.068, "c": 10.738, "beta": 128.78}, "sites": [["Li", "2a", 0, 0.1598, 0], ["Li", "2a", 0.2534, 0.335, 0.755], ["Zn", "2a", 0.7475, 0.3249, 0.2509], ["Sn", "2a", 0.4995, 0.1729, 0.5028], ["Se", "2a", 0.1166, 0.1822, 0.4982], ["Se", "2a", 0.382, 0.3277, 0.2515], ["Se", "2a", 0.6275, 0.1673, 0.0086], ["Se", "2a", 0.8689, 0.3455, 0.7507]], "relaxed_in": "r²SCAN", "starting_structure": "a measured one from the Crystallography Open Database"}, "values": {"host_band_gap_eV": 2.57, "stable_charges": [1, 0, -1], "transition_levels": [{"charges": "+1/0", "above_valence_band_eV": null, "below_conduction_band_eV": null}, {"charges": "0/-1", "above_valence_band_eV": 0.53, "below_conduction_band_eV": 2.04, "kind": "hole localised at the defect"}], "formation_energy_with_fermi_level_at_valence_band_top_eV": {"+1": 0.52, "0": 0.84, "-1": 1.38}, "formation_energy_with_fermi_level_in_mid_gap_eV": 0.09, "growth_for_these_energies": {"favours_the_defect": "most", "chemical_potentials_from_elements_at_0_K_eV": {"Li": -2.15, "Zn": -1.83}, "in_equilibrium_with": ["elemental Se", "solid Li₂SnSe₃ from the Materials Project", "solid Li₄SnSe₄ from the Materials Project"]}, "opposite_growth": {"chemical_potentials_from_elements_at_0_K_eV": {"Li": -1.79, "Zn": -1.0}, "in_equilibrium_with": ["solid ZnSe from the Materials Project", "solid SnSe from the Materials Project"], "adds_to_formation_energy_eV": 0.47}, "unpaired_electrons": {"+1": 0, "0": 1, "-1": 0}, "capture_of_a_carrier": {"charge_before": 0, "captures": "electron", "zero_phonon_line_eV": 2.04, "relaxation_energy_eV": 0.37, "mean_phonon_energy_meV": 29, "huang_rhys_factor": 12.9, "classical_barrier_to_nonradiative_capture_eV": 1.86, "emission_peak_if_radiative_eV": 1.67, "emission_width_at_300_K_eV": 0.34}}, "ground_state": {"method": "r²SCAN", "program": "our DFT code", "energy_above_hull_meV_per_atom": 0, "magnetic_order": "none"}, "notes_on_the_results": {"notes": ["Aligned by the mean electrostatic potential, HSE06's valence-band top lies 0.31 eV below r²SCAN's, and its conduction-band bottom 0.19 eV above r²SCAN's, whose gap is 2.07 eV with the supercell's settings. These values leave out spin–orbit coupling, which narrows the ground state's gap by 0.10 eV. Unless it is said below, a deep level stays put while those edges move, so its depth changes by that edge's shift.", "The level (+1/0) isn't settled, since if the localised hole comes out too deep, it comes out too near the valence band. The crossing (+1/−1) doesn't depend on that, and lies 0.43 eV above the valence-band top. At the level (0/−1) the hole is localised on a single Se (one with 3 Li and 1 Sn neighbours). Its energy is taken from the orbital that it empties, in the distorted cell with that orbital filled, since r²SCAN would spread it out, and moves with the valence-band top from r²SCAN to HSE06.", "At a charge of −1, it has 4 Se at 2.50 to 2.54 Å, where Zn had 4 Se at 2.46 Å. At a charge of +1, it has 4 Se at 2.41 to 2.62 Å, where Zn had 4 Se at 2.46 Å, and lies 0.7 Å off the site, and 2 Se atoms have moved 0.9 Å off their sites, and two Se have formed a bond of 2.39 Å. At a charge of 0 the defect has the localised hole. 53% of its orbital is on one Se, with 16% in all on two more Se nearby. The first Se's bond to Sn, of 2.49 Å, lengthens by 0.07 Å, and its 3 bonds to Li, of 2.53 Å, lengthen by between 0.06 and 0.34 Å. The Se moves 0.22 Å relative to those neighbours.", "At a charge of 0 the defect can capture an electron from the conduction-band bottom, which frees 2.04 eV. The atoms then move, by 3.3 amu^½ Å in mass-weighted distance, and give 0.37 eV to phonons, so the emission peaks at 1.67 eV. Of that relaxation, 0.09 eV is the correction for the cell's size, mostly for the ions' polarisation beyond it. The motion and its forces are only those within the cell. By the forces that set off that motion, the phonons' mean energy is 29 meV, and so the Huang–Rhys factor is 13. That makes the band 0.25 eV wide at half its height in the cold, and 0.34 eV at 300 K. The two states' parabolas cross 1.9 eV up, which is the classical barrier to capture without light. Any error in HSE06's gap passes into these energies. Stiff modes rule the phonons' mean energy, so the Huang–Rhys factor is a lower bound. In our tests in GaN, this method's emission peaks were 0.15 to 0.9 eV too low.", "These numbers aren't settled, and are only for information. Counted from the valence-band top, the runs put the level (+1/0) at 0.33 eV.", "With the Fermi level less than 1.20 eV below the conduction-band bottom its energy is below zero, so it would form until it had pushed the Fermi level back.", "The charge 0 is stable by only 0.10 eV, which is within this method's error, so it may not be stable at all. This Li has no valence electron left to give once the defect's charge is −1, so at +1 the further holes are on the host's atoms. Only the nearest neighbours are listed, so longer bonds may be left out. HSE06 often makes so wide a gap too narrow, by a few tenths of an eV or, in the widest, by over 2 eV, so levels may lie further from one edge or both than is given, and one just inside the true gap may be missed. The edges' error also passes into the formation energies of charged states, and of those with a shallow or localised carrier."]}, "run_times": {"this_property": ["Our DFT code, r²SCAN single point (16 atoms, 36 k-points): 26 s on 4 vCPUs (Intel Xeon).", "Our DFT code, HSE06 single point with band energies (16 atoms, 36 k-points, bands at 3 k-points): 4.6 min on 16 vCPUs (Intel Xeon).", "Our DFT code, r²SCAN single point with band energies (16 atoms, 54 k-points, bands at 4 k-points): 28 s on 4 vCPUs (Intel Xeon).", "Our DFT code, r²SCAN DFPT Γ-point phonons, permittivity and Born charges with their ground state (16 atoms, 36 k-points, further k-points of its own for the field's response): 2.0 min on 16 vCPUs (AMD EPYC).", "pydefect, finite-size charge corrections, 16 runs: 2 to 3 s each on 4 vCPUs (AMD EPYC), summing to 37 s.", "Its runs, timed or not, include those on the perfect crystal, and any on an element, but not those behind its hull of competing phases."]}}